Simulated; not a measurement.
{"formula": "MgRh2IrO6", "space_group": "R3", "property": "effective masses", "method": {"name": "r²SCAN without spin–orbit coupling or phonons, as the bare bands' conductivity masses, averaged over each edge's carriers at 300 K", "program": "The DFT code and BoltzTraP2 26.3.1"}, "notes": ["A carrier's mass is the harmonic mean over directions.", "The distance to the next band is the least at one k-point, among the states within 0.1 eV of the edge.", "Spin–orbit coupling on its heavy atoms can change the masses markedly.", "The moments are held in their order, which a real crystal may have lost at 300 K. Another order, even of nearly the same energy, can halve or double a heavy mass.", "Values are capped at 50 mₑ. A heavier mass is only rough, and the interpolation's noise can make it far too light.", "The remaining notes are on the crystal's structure and ground state.", "With spin–orbit coupling a gap in r²SCAN is usually too narrow, so it needn't be nearer the real one than the gap without.", "The magnetic orders were compared without spin–orbit coupling, which is strong on Ir, and can change which is lowest.", "r²SCAN can choose the wrong magnetic order, or give one to a crystal that really has none."], "caution": "Some of these results are doubtful; see the notes after them.", "structure": {"cell": {"a": 5.166, "c": 13.683}, "sites": [["Mg", "3a", 0, 0, 0], ["Rh", "3a", 0, 0, 0.2], ["Rh", "3a", 0, 0, 0.7048], ["Ir", "3a", 0, 0, 0.511], ["O", "9b", 0.0069, 0.3135, 0.1061], ["O", "9b", 0.0289, 0.6674, 0.2701]], "relaxed_in": "r²SCAN", "starting_structure": "a calculated one from the Alexandria database"}, "values": {"electron_mass_mₑ": 35, "electron_masses_by_direction_mₑ": {"in the ab plane": "over 50", "along c": 17}, "electron_density_of_states_mass_mₑ": 16, "effective_density_of_conduction_states_at_300_K_per_cm3": 1.5e+21, "distance_to_the_next_conduction_band_of_its_spin_eV": 0.88, "hole_mass_mₑ": 6.7, "hole_masses_by_direction_mₑ": {"in the ab plane": 11, "along c": 3.8}, "hole_density_of_states_mass_mₑ": 16, "effective_density_of_valence_states_at_300_K_per_cm3": 1.6e+21, "distance_to_the_next_valence_band_of_its_spin_eV": 0.0}, "ground_state": {"method": "r²SCAN", "program": "dft", "energy_above_hull_meV_per_atom": 65, "magnetic_order": "antiferromagnetic"}, "notes_on_the_results": {"notes": ["Electrons: 71 mₑ in the ab plane and 17.3 along c, with a harmonic mean of 34.9. Their density-of-states mass, with all bands and valleys, is 15.6 mₑ. At the edge's own wavevector, the next band of its spin lies 1.21 eV higher. Among the states within 0.1 eV of the edge, that vertical distance falls to about 0.88 eV.", "The gap of these bands, 0.54 eV, is well under HSE06's, 1.78, but HSE06 can overstate the gaps of such compounds, so either may be the nearer.", "The real crystal may be a metal, without these band edges.", "The magnetic cell is twice as large as the crystal's primitive cell. That folds the bands, so the next band can be the same one, brought from another wavevector.", "The remaining notes are on the crystal's structure and ground state.", "Without a U, the gap in r²SCAN of a compound with moments on an open d shell can be several times too narrow."], "on_the_method": {"known_error": "We have no test on magnets or on bands as narrow as its electrons' and holes', whose masses depend strongly on the functional, and whose real carriers often hop as small polarons."}}, "run_times": {"this_property": ["r²SCAN single point with band energies, 7 runs (20 atoms, 500 k-points, spin-polarised): from 19 s (bands at 46 k-points) to 1.7 min (bands at 320 k-points) on 16 vCPUs (AMD EPYC), summing to 6.5 min.", "BoltzTraP2, band interpolation and Boltzmann transport (20 atoms, 12 bands, 352 irreducible k-points): 21 s on 4 vCPUs (AMD EPYC).", "Together these used 1.8 vCPU-hours."]}}